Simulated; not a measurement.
{"formula": "TlUSe2Cl", "space_group": "P2_1/m", "property": "orbital make-up of the electronic states", "method": {"name": "r²SCAN+rVV10, with Löwdin's projections of the states", "program": "our DFT code", "known_error": "In our tests on 61 crystals, our DFT code and VASP agreed within 0.05 eV on a centre and 1 point on a share nine times in ten, but another choice of orbitals often changes a share by 10 to 60% of itself, and typically moves a centre by 0.1 eV, or by 0.3 for an early metal's d and 0.7 for a metal's p."}, "notes": ["Our DFT code projects the states on free atoms' orbitals, made orthogonal by Löwdin's method, and our own script averages over energy, so counts and shares are approximate.", "A shell's centre is the mean energy of the middle 80% of its filled states, over all its element's atoms, and its marks are the means around their 10% and 90% points. Its count includes its share of the bonds, so a formally empty shell has one too.", "Energies are from the valence-band top, and states are counted down to −12 eV, or −17 for Tl 6s, Tl 6p, U 6d, Se 4p and Cl 3p. A shell may have gaps between its marks, so its centre is a mean and needn't be a level. Weight in a distant band can pull a mark far out, and the centre too.", "In reality the 5f states of U are much changed by spin–orbit coupling and by correlation, which are left out, so their figures are only a rough guide.", "The shares of the highest filled and the lowest empty state are means over any states that are degenerate with them. Those within 0.3 eV can differ, since a flatter band nearby can outweigh that state.", "The rest of the states lies in shells that aren't named, such as most elements' outer s, or in no orbital, as between the atoms. Most metals' empty p shells aren't projected on, so their neighbours' counts and shares take in part of that weight.", "The d shell of U is wide enough to take in part of the neighbours' states, so its weight in the filled states can be too high.", "These states are calculated without spin–orbit coupling, which would split Se 4p and Tl 6p, and could mix or swap the make-up of the band edges.", "The remaining notes are on the crystal's structure and ground state.", "A partly filled 5f shell has several states in r²SCAN, and a calculation can end in one that is up to 0.1 eV per atom above the lowest, with another gap and another ranking of the magnetic orders.", "The ground state's moments on uranium are the spins alone, without the orbital moments that spin–orbit coupling brings. The real moments on uranium, and their order, may be quite different, or they may vanish.", "r²SCAN puts the filled 5f levels of uranium too high and the empty ones too low, so the real gap may be much wider than r²SCAN's. The ground state leaves out spin–orbit coupling, which may narrow or close its gap.", "r²SCAN+rVV10 can choose the wrong magnetic order, or give one to a crystal that really has none."], "caution": "The crystal's structure or ground state is in some doubt; see the notes after the results.", "structure": {"cell": {"a": 8.725, "b": 4.202, "c": 8.899, "beta": 105.82}, "sites": [["Tl", "2e", 0.1887, 0.25, 0.2501], ["U", "2e", 0.686, 0.25, 0.1631], ["Se", "2e", 0.116, 0.25, 0.8737], ["Se", "2e", 0.5403, 0.25, 0.8307], ["Cl", "2e", 0.7986, 0.25, 0.4626]], "relaxed_in": "r²SCAN+rVV10", "starting_structure": "a calculated one from the Alexandria database"}, "values": {"filled_shells": {"Tl 6s": {"electrons_per_atom": 1.9, "centre_eV": -4.66, "lower_mark_eV": -6.0, "upper_mark_eV": -1.5}, "Tl 6p": {"electrons_per_atom": 0.8, "centre_eV": null, "lower_mark_eV": null, "upper_mark_eV": -1.7}, "U 6d": {"electrons_per_atom": 2.3, "centre_eV": null, "lower_mark_eV": null, "upper_mark_eV": -1.9}, "U 5f": {"electrons_per_atom": 2.8, "centre_eV": -0.94, "lower_mark_eV": -2.6, "upper_mark_eV": -0.2}, "Se 4p": {"electrons_per_atom": 4.4, "centre_eV": -2.48, "lower_mark_eV": -4.2, "upper_mark_eV": -1.5}, "Cl 3p": {"electrons_per_atom": 5.3, "centre_eV": -3.74, "lower_mark_eV": -4.7, "upper_mark_eV": -2.7}}, "shares_within_0.3_eV_of_the_valence_band_top_percent": {"U 5f": 78, "Se 4p": 13, "U 6d": 5, "Tl 6p": 1, "Cl 3p": 1, "the rest": 1}, "shares_within_0.3_eV_of_the_conduction_band_bottom_percent": {"U 5f": 85, "Se 4p": 5, "U 6d": 4, "Cl 3p": 2, "Tl 6p": 2, "the rest": 2}, "shares_of_the_highest_filled_state_percent": {"U 5f": 77, "Se 4p": 18, "U 6d": 3, "the rest": 1}, "shares_of_the_lowest_empty_state_percent": {"U 5f": 86, "U 6d": 4, "Se 4p": 3, "Tl 6p": 2, "Cl 3p": 2, "the rest": 2}}, "ground_state": {"method": "r²SCAN+rVV10", "program": "our DFT code", "energy_above_hull_meV_per_atom": 29, "magnetic_order": "antiferromagnetic"}, "notes_on_the_results": {"notes": ["Part of Tl 6p lies far down, among the s bands, which pull its lower mark down to −13.1 eV, and can pull its centre too, which comes out at −4.61 eV, so neither is given as a value.", "Part of U 6d lies far down, among the s bands, which pull its lower mark down to −13.1 eV, and can pull its centre too, which comes out at −4.49 eV, so neither is given as a value.", "The remaining notes are on the crystal's structure and ground state.", "The crystal's relaxation moved far from the starting structure.", "Against the structure on which the magnetic orders were first compared, the lowest one's relaxation strains the crystal by up to 1.9%."]}, "run_times": {"this_property": ["Our DFT code, r²SCAN+rVV10 single point with density of states (20 atoms, 63 k-points, 312-point k-mesh for the density of states, spin-polarised): 5.5 min on 16 vCPUs (AMD EPYC)."]}}